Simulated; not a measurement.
{"reaction": "HfH4 + H2O → HfH3(OH) + H2", "what": "Exchange of H in hafnium tetrahydride with H2O, in the gas", "ligands": {"OH": "hydroxo"}, "about": "Each species is calculated as one uncharged molecule in vacuum, in its lowest form found, whatever its form in a real solid, liquid or vapour. Molecules are chosen to fill series, and some have never been made.", "series": ["Exchange of H in MH4 with H2O, in the gas", "Exchange of X in HfX4 with H2O, in the gas", "Exchange of H in HfH4 with a co-reactant, in the gas"], "method": {"program": "The DFT code, in Gaussian basis sets, with all electrons and scalar relativity (X2C).", "structures": "Shapes, conformers and spins were searched with the learned potential OrbMol-v2. The lowest few of each spin were then relaxed in PBE0-D3(BJ), which also gave the harmonic vibrations. That used x2c-TZVPPall on C and H, and the energies' basis on other atoms.", "energies": "Single points on those structures, each with a search for lower electronic states, in x2c-TZVPPall (quadruple zeta from K on) with added diffuse functions, and with no counterpoise correction. Open shells are unrestricted, and so is a singlet where that lowers it. Each species has the spin that is lowest in ωB97M-V, which is the main method. ωB97M(2) is a double hybrid.", "CCSD(T)": "On restricted Hartree–Fock orbitals, in x2c-TZVPPall, plus MP2's change on going to x2c-QZVPPall with added diffuse functions. Hf to Hg instead have cc-pwCVTZ-PP and cc-pwCVQZ-PP, with core potentials. The valence is correlated, with any shells just under it, and the rest is frozen. It isn't extrapolated to a complete basis.", "thermal_terms": "An ideal gas at 1 bar, of rigid rotors with PBE0-D3(BJ)'s unscaled harmonic vibrations. The entropy of modes under about 100 cm⁻¹ is damped by Grimme's formula. Only one conformer counts, so entropies and free energies of floppy molecules are rough. All the methods share these terms, and the spin–orbit shift.", "charges_and_bond_orders": "Intrinsic charges and spin populations come from the DFT code's own form of intrinsic atomic orbitals, and bond orders are Wiberg–Mayer indices in similar orbitals.", "spin_orbit_coupling": "Its shift is that of self-consistent two-component PBE0, in a triple-zeta basis with spin–orbit core potentials on heavy atoms. A light degenerate radical has its first-order lowering instead, and a free F, Cl or Br atom has its hydride's shift plus that lowering (an atom's from the DFT code's built-in PBE atom)."}, "check_against_measurements": "This reaction counts as unchecked, as the check had too few cases like it. On 30 measured exchange enthalpies (nearly all the mean, per ligand, of replacing all of a centre's halides, methyls or hydrides with HF or water), ωB97M-V is off by a mean of 5 kJ/mol (11%), and passes the marks that were set beforehand.", "check_of_the_search": "Of 139 random reactions that were searched again, with 2.5 times the effort and other random starts, 0 of 263 species and 2 of 32 saddles came out over 4 kJ/mol lower. The largest fall in a barrier was 41 kJ/mol (13%). The reaction enthalpies moved by a mean of 0.1 kJ/mol (0.04%). That leaves out 1 whose repeat hadn't ended.", "products_less_reactants": {"enthalpy_at_298_K_kJ_per_mol": {"ωB97M-V": -206.4, "PBE0-D3(BJ)": -201.1, "r²SCAN-D4": -216.1, "ωB97M(2)": -212.8, "CCSD(T)": -217.3}, "agreement": "The 5 values agree on its sign. They span 16 kJ/mol, or 8% of ωB97M-V's.", "its_parts_kJ_per_mol": {"ωB97M-V electronic energy": -197.3, "spin–orbit shift": 0.5, "PBE0-D3(BJ) zero-point energy": -12.0, "heating to 298 K": 2.5}, "PBE0-D3(BJ)_entropy_at_298_K_J_per_mol_K": -8, "ωB97M-V_Gibbs_energy_at_1_bar_kJ_per_mol": {"298 K": -204, "500 K": -203, "700 K": -204}, "D3(BJ)_dispersion's_part_of_PBE0's_value_kJ_per_mol": -1.2}, "barrier": {"path": "One step, in the reactant's spin, in which one molecule of the co-reactant binds to the centre, and passes a hydrogen to the leaving ligand's donor atom. No other mechanism was searched, and one may be faster. Any complex of the two reactants isn't calculated here. Where a Lewis acid meets a base such as NH3 or H2O, the barrier from their complex can be higher by 100 kJ/mol or more.", "search": "It's the lowest found in 16 tries with the learned potential OrbMol-v2, refined in PBE0-D3(BJ). It was followed downhill to both sides in PBE0-D3(BJ) too.", "check_against_measurements": "This kind of step is unchecked, as the check had no such case. A check on 9 measured activation energies (of β-hydride elimination from alkyls of B, Al and Ga, and of the decay of SiH4, Si2H6 and GeH4) missed its marks, as only 5 gave a saddle in PBE0. With ωB97M-V added for such saddles, 9 of the same cases give one, and ωB97M-V is off by a mean of 10 kJ/mol (6.3%), and most on Si2H6, whose saddle lies under its products. Its changes between like molecules are 83% off, and too few are clear for a verdict.", "notes": ["The saddle lies below the separate reactants, which first bind to each other."], "from_the_separate_reactants_to_the_saddle_without_tunnelling": {"enthalpy_at_298_K_kJ_per_mol": {"ωB97M-V": -51.8, "PBE0-D3(BJ)": -60.4, "r²SCAN-D4": -70.8, "ωB97M(2)": -55.9, "CCSD(T)": -53.6}, "agreement": "The 5 values agree on its sign. They span 19 kJ/mol, or 37% of ωB97M-V's.", "its_parts_kJ_per_mol": {"ωB97M-V electronic energy": -47.4, "spin–orbit shift": 0.6, "PBE0-D3(BJ) zero-point energy": 1.1, "heating to 298 K": -6.1}, "PBE0-D3(BJ)_entropy_at_298_K_J_per_mol_K": -120, "ωB97M-V_Gibbs_energy_at_1_bar_kJ_per_mol": {"298 K": -16, "500 K": 9, "700 K": 33}, "D3(BJ)_dispersion's_part_of_PBE0's_value_kJ_per_mol": -4.3}, "saddle_in_PBE0-D3(BJ)": {"imaginary_wavenumber_cm⁻¹": 964, "breaking": [{"bond": "O–H", "length_Å": 1.148, "order": 0.44}, {"bond": "Hf–H", "length_Å": 1.977, "order": 0.47}], "forming": [{"bond": "H–H", "length_Å": 1.129, "order": 0.33}, {"bond": "Hf–O", "length_Å": 2.144, "order": 0.55}], "moving_hydrogen's_intrinsic_charge_e": 0.29, "centre's_intrinsic_charge_e": 1.33, "atoms_Å": "Hf 0.000 0.000 0.000; H 0.349 -1.939 0.155; H -0.492 0.864 -1.543; H 0.520 1.130 1.358; H -1.687 -0.631 0.359; O 1.749 -0.733 -1.000; H 1.188 -1.617 -0.528; H 1.849 -0.809 -1.952"}}, "rates": {"method": "Transition-state theory for this one path, with no tunnelling or recrossing, for a free precursor molecule in 100 Pa of the co-reactant. It's capped where the step or its reverse would outrun the collisions of hard spheres 5 Å across. Where the two bind by over about 90 kJ/mol, most of the precursor can be held as their complex, and reacts more slowly than this. It's the forward rate alone, in the high-pressure limit, so a small molecule at a reactor's pressure can be far slower, and a surface far faster. The rates aren't checked against measurements, and an error of 10 kJ/mol changes one 8-fold at 300 °C. The methods share their entropies, whose error can be tenfold too, and isn't in the spread.", "200 °C": "In every method it's at the cap that the reactants' meeting sets, 10^7.0 per s, so the energies don't limit it.", "300 °C": "In every method it's at the cap that the reactants' meeting sets, 10^6.9 per s, so the energies don't limit it.", "400 °C": "In every method it's at the cap that the reactants' meeting sets, 10^6.9 per s, so the energies don't limit it."}, "species": [{"species": "HfH4", "name": "hafnium tetrahydride", "formula": "H4Hf", "spin": "singlet", "starts_relaxed": {"by the learned potential": 16, "by DFT, until clearly higher": 3}, "in_PBE0-D3(BJ)": {"bonds_to_the_centre": [{"ligand": "H", "count": 4, "distances_Å": {"Hf–H": 1.832}, "bond_order": 0.89, "relaxed_force_constant_N_per_m": 176, "ligand's_intrinsic_charge_e": -0.34}], "angles_degrees": {"H–Hf–H": [109, 110]}, "centre's_charge_e": {"intrinsic": 1.37, "Bader": 2.27}, "dipole_moment_D": 0.01, "highest_filled_level_eV": -8.49, "orbital_gap_eV": 6.45, "zero_point_energy_kJ_per_mol": 59.6, "entropy_at_298_K_J_per_mol_K": 239, "strongest_harmonic_infrared_bands_[cm⁻¹,km/mol]": [[553, 553], [1724, 1518]], "atoms_Å": "Hf 0.000 0.000 0.000; H 0.444 -1.777 0.048; H 0.053 0.595 -1.732; H 1.189 0.958 1.012; H -1.690 0.227 0.670"}}, {"species": "H2O", "name": "water", "formula": "H2O", "smiles": "O", "spin": "singlet"}, {"species": "HfH3(OH)", "name": "trihydrido(hydroxo)hafnium", "formula": "H4HfO", "spin": "singlet", "starts_relaxed": {"by the learned potential": 24, "by DFT, until clearly higher": 3}, "in_PBE0-D3(BJ)": {"bonds_to_the_centre": [{"ligand": "H", "count": 3, "distances_Å": {"Hf–H": 1.844}, "bond_order": 0.85, "relaxed_force_constant_N_per_m": 169, "ligand's_intrinsic_charge_e": -0.37}, {"ligand": "OH", "count": 1, "distances_Å": {"Hf–O": 1.869}, "bond_order": 1.21, "relaxed_force_constant_N_per_m": 481, "ligand's_intrinsic_charge_e": -0.3}], "angles_degrees": {"H–Hf–H": [111], "H–Hf–O": [108]}, "centre's_charge_e": {"intrinsic": 1.4, "Bader": 2.37}, "dipole_moment_D": 1.97, "highest_filled_level_eV": -8.04, "orbital_gap_eV": 6.61, "zero_point_energy_kJ_per_mol": 77.9, "entropy_at_298_K_J_per_mol_K": 289, "strongest_harmonic_infrared_bands_[cm⁻¹,km/mol]": [[220, 267], [648, 147], [767, 266], [1700, 995], [4018, 293]], "atoms_Å": "Hf 0.000 0.000 0.000; H -0.109 -1.690 -0.731; H -1.613 0.507 0.737; H 1.358 0.097 1.244; O 0.400 1.196 -1.380; H 0.608 1.797 -2.088"}}, {"species": "H2", "name": "hydrogen", "formula": "H2", "smiles": "[H][H]", "spin": "singlet"}], "run_times": ["search over shapes, conformers and spins, with the learned potential OrbMol-v2, 4 runs (2 to 6 atoms): 10 to 27 s each on 4 vCPUs (AMD EPYC).", "PBE0-D3(BJ) relaxations and vibrations, in the DFT code, 4 runs (2 to 6 atoms): 3 to 250 s each on 4 vCPUs (AMD EPYC).", "single points in four functionals, with PBE0's charges and bond orders, in the DFT code, 5 runs (2 to 8 atoms): 10 to 80 s each on 4 vCPUs (AMD EPYC).", "PBE0 single points without and with spin–orbit coupling, in the DFT code, 5 runs (2 to 8 atoms): 3 to 8 s each on 4 vCPUs (AMD EPYC).", "CCSD(T) in a triple-zeta basis, and MP2 in a quadruple-zeta one, in the DFT code, 3 runs (5 to 8 atoms): 12 to 23 s each on 8 vCPUs (AMD EPYC).", "CCSD(T) in a triple-zeta basis, and MP2 in a quadruple-zeta one, in the DFT code, 2 runs (2 to 3 atoms): 3 s each on 4 vCPUs (AMD EPYC).", "search for the saddle point, with the learned potential OrbMol-v2 (8 atoms): 75 s on 4 vCPUs (AMD EPYC).", "PBE0-D3(BJ) saddle search and vibrations, in the DFT code (8 atoms): 359 s on 4 vCPUs (AMD EPYC)."]}